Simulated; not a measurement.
{"film": "hydrogenated amorphous silicon, with 10% H", "guest": "Cr", "method": "Plane-wave PAW DFT in our DFT code, at Γ, in fixed periodic cells with one added atom of the guest. Many starts were proposed by a learned potential, and r²SCAN found every structure here, with a cutoff of 330 eV, coarse grids and a held total spin. Energies are single points at those structures, with a free spin and the program's search for lower electronic states, in r²SCAN, r²SCAN+rVV10 and PBEsol at 570 eV, and in HSE06 and DD-PBE0 at 510 eV. (The cutoffs are smooth, and the program's warnings quote their upper ends, 10% higher.) Another method may prefer another site, spin or path than r²SCAN's. DD-PBE0 is PBE0 with 1/ε∞ of exact exchange, here 0.09. A full shell with a wide gap was tested for a magnetic state only in r²SCAN. There is no spin–orbit coupling, and no thermal or zero-point term. A cell's highest filled and lowest empty Kohn–Sham levels are given where they lie at the guest, shifted for its images, which can put them outside the gap.", "cells": "The film is modelled by 6 periodic cells, with no surface, which were chosen from 20 for a low energy, a wide gap and few dangling bonds. First learned NEP potentials quenched them from the melt at a median rate of about 20 K/ps and a chosen density, with springs against gas molecules, and the learned PET-MAD-S 1.6 annealed those. r²SCAN, in an earlier build of our DFT code, then aged each by keeping whichever of over 100 local disturbances lowered it, and r²SCAN+rVV10 relaxed it to zero stress. This record uses 3 of them.", "check_against_measurements": "We found no measured energy of solution or charge level to check these against. Ten ions' bonds in silica, two silicate glasses and As₂Se₃ were a mean of 3.7% from those in X-ray absorption, and mostly too long, which missed our mark of 3%. The measured ions have compensating charges nearby, which these lack, and six are in a glass of another composition.", "known_errors": "Cells scatter by a median 0.14 eV, and in 10 trials another seed's first search moved the stablest energy by a mean of 0.15 eV (each about 6% of a typical one), and at worst by 0.65 eV. In cells four times as large, 9 energies at charge +1 moved by a mean of 0.02 eV (about 1%), 16 at +2 by 0.10 eV (2%), and 10 at higher charges by 0.25 eV (5%), and at worst by 0.53 eV. About a tenth of charged sites have a potential that is centred away from the guest, and can be further off. VASP's r²SCAN, at the same structures, differed from 21 energies of solution by a mean of 0.04 eV (1.5%). A search twice as hard found a site over 0.1 eV lower for 16 of 81 charges, and ended that much higher for 3. Real films have rarer and deeper sites, and other defects, than a few small cells do, and their density may differ.", "film_alone": {"atoms_in_a_cell": {"H": 12, "Si": 108}, "density_g_per_cm3": 2.16, "r²SCAN_permittivity_at_Γ_as_a_median_of_three_cells": {"static": 11.52, "optical": 11.04}, "gap_at_Γ_eV": {"r²SCAN": 1.27, "r²SCAN+rVV10": 1.26, "PBEsol": 1.04, "HSE06": 1.65, "DD-PBE0": 1.51}}, "definitions": "An energy of solution is that of moving one atom from its own crystal (antiferromagnetic bcc Cr, relaxed in each semilocal method on a dense mesh), or from the vacuum, to the lowest site found in a cell. Any electrons go to or from the middle of that method's gap. A real contact sets another Fermi level, and each eV higher adds the charge × 1 eV, so a negative energy needn't mean that the metal dissolves. A charge is the whole cell's, and needn't be the guest's oxidation state. Its images are corrected by Kumagai and Oba's scheme. Charges from 0 to +4 were tried. A learned potential relaxed over 100 starts in a cell, in its voids and its bonds, and at each charge r²SCAN relaxed the lowest few and some others. The guest replaces no atom, so a slow reaction with the film could end lower. A charge has values only if r²SCAN leaves no loose electron, hole or spin in the film in at least half of the cells, though the film's own bonds may take up or give a pair of electrons. A level under 0 or over the gap lies in a band. Two of the film's atoms count as bonded up to 0.33 Å over their covalent radii's sum, unless both are Si, Ge, B or P and they share two or more N, O or C neighbours. A bond is listed as broken or made only if their distance also changes by over 0.5 Å, and a metal's contacts with metals, Si or Ge aren't listed.", "stablest_charge_at_mid-gap": {"r²SCAN": "0", "r²SCAN+rVV10": "0", "PBEsol": "0", "HSE06": "0", "DD-PBE0": "0"}, "its_mean_energy_of_solution_eV": {"from_its_crystal": {"r²SCAN": 0.38, "r²SCAN+rVV10": 0.35, "PBEsol": 0.9}, "from_the_free_atom": {"r²SCAN": -3.1, "r²SCAN+rVV10": -3.4, "PBEsol": -3.84, "HSE06": -2.5, "DD-PBE0": -2.97}}, "references'_moments_μB": {"the_free_atom": 6.0, "an_atom_of_its_crystal": {"r²SCAN": 2.4, "r²SCAN+rVV10": 2.4, "PBEsol": 0.0}}, "mean_charge_levels_over_the_valence_edge_eV": {"r²SCAN": {"+2/+1": -0.04, "+1/0": 0.4}, "r²SCAN+rVV10": {"+2/+1": -0.04, "+1/0": 0.37}, "PBEsol": {"+2/+1": 0.0, "+1/0": 0.2}, "HSE06": {"+2/+1": 0.12, "+1/0": 0.63}, "DD-PBE0": {"+2/+1": 0.12, "+1/0": 0.48}}, "methods_agree_on": {"the_stablest_charge": true, "the_sign_from_its_crystal": true, "the_sign_from_the_free_atom": true}, "by_charge": {"0": {"mean_from_its_crystal_eV": {"r²SCAN": 0.38, "r²SCAN+rVV10": 0.35, "PBEsol": 0.9}, "mean_from_the_free_atom_eV": {"r²SCAN": -3.1, "r²SCAN+rVV10": -3.4, "PBEsol": -3.84, "HSE06": -2.5, "DD-PBE0": -2.97}, "r²SCAN_lowest_sites": {"cell 1": {"from_its_crystal_eV": 0.18, "film's_bonds_changed": {"broken": {"Si–Si": 1}}, "neighbours_Å": "Si 2.45, Si 2.53, Si 2.58, Si 2.60, Si 2.60, Si 2.71, Si 2.77, Si 2.92", "cell's_moment_μB": 4.0, "guest's_Hirshfeld_moment_μB": 3.35, "atoms_within_3.6_Å_of_the_guest_xyz": "Si 1.85 -1.36 -0.86; Si -2.29 -1.03 0.31; Si 0.10 1.08 2.34; Si 0.71 2.12 -1.33; Si -0.36 -1.34 2.20; Si -1.36 -1.55 -1.76; Si -0.39 2.66 0.66; Si -0.62 0.42 -2.83; Si 0.34 -3.12 -1.31"}, "cell 2": {"from_its_crystal_eV": 0.75, "film's_bonds_changed": {"broken": {"Si–Si": 1}}, "neighbours_Å": "Si 2.51, Si 2.53, Si 2.53, Si 2.68, Si 2.68, Si 2.79", "cell's_moment_μB": 4.0, "guest's_Hirshfeld_moment_μB": 3.68, "atoms_within_3.6_Å_of_the_guest_xyz": "Si -0.51 -0.42 2.43; Si 0.10 2.52 -0.07; Si 2.40 0.63 -0.47; Si 1.99 -1.62 -0.77; Si -2.48 0.13 1.01; Si 1.23 -1.98 1.54; Si 0.33 -2.28 -2.34; Si -2.79 -2.02 0.07"}, "cell 3": {"from_its_crystal_eV": 0.21, "film's_bonds_changed": {"broken": {"Si–Si": 2}, "made": {"Si–Si": 1}}, "neighbours_Å": "Si 2.40, Si 2.60, Si 2.62, Si 2.63, Si 2.86", "cell's_moment_μB": 4.0, "guest's_Hirshfeld_moment_μB": 3.69, "highest_filled_level": {"over_the_film's_valence_edge_eV": 0.24, "share_on_the_guest": 0.25}, "atoms_within_3.6_Å_of_the_guest_xyz": "Si 1.00 -2.04 -0.78; Si -2.27 0.16 -1.25; Si -0.10 1.65 2.03; Si 0.48 2.57 -0.30; Si 1.02 -0.46 -2.64; H -1.66 0.68 -2.53; Si 2.82 -1.21 0.56; Si -0.58 -0.44 3.20; Si 0.44 1.90 -2.65; H -0.65 3.53 -0.14"}}}, "+1": {"mean_from_its_crystal_eV": {"r²SCAN": 0.62, "r²SCAN+rVV10": 0.6, "PBEsol": 1.22}, "mean_from_the_free_atom_eV": {"r²SCAN": -2.86, "r²SCAN+rVV10": -3.15, "PBEsol": -3.52, "HSE06": -2.3, "DD-PBE0": -2.7}, "r²SCAN_lowest_sites": {"cell 1": {"from_its_crystal_eV": 0.36, "charge_correction_in_that_eV": 0.13, "film's_bonds_changed": {"broken": {"Si–Si": 1}}, "neighbours_Å": "Si 2.46, Si 2.52, Si 2.57, Si 2.60, Si 2.69, Si 2.74, Si 2.75, Si 2.85", "cell's_moment_μB": 3.0, "guest's_Hirshfeld_moment_μB": 3.13, "atoms_within_3.6_Å_of_the_guest_xyz": "Si 1.80 -1.48 -0.79; Si 0.80 2.06 -1.20; Si -2.27 -1.15 0.41; Si 0.13 0.99 2.40; Si -0.36 -1.44 2.24; Si -1.38 -1.67 -1.68; Si -0.35 2.62 0.75; Si -0.65 0.27 -2.76; Si 0.31 -3.25 -1.24"}, "cell 2": {"from_its_crystal_eV": 0.88, "charge_correction_in_that_eV": 0.15, "film's_bonds_changed": "none", "neighbours_Å": "H 1.93, H 1.94, H 2.22, Si 2.58, Si 2.59, Si 2.60, Si 2.69, Si 2.99", "cell's_moment_μB": 5.0, "guest's_Hirshfeld_moment_μB": 3.8, "highest_filled_level": {"over_the_film's_valence_edge_eV": 0.11, "share_on_the_guest": 0.27}, "atoms_within_3.6_Å_of_the_guest_xyz": "H 1.13 0.34 1.52; H -0.78 -1.35 1.15; H 1.41 -1.66 0.42; Si -1.05 2.31 0.41; Si 1.31 0.08 -2.23; Si -1.11 -0.48 -2.30; Si 0.58 1.72 1.97; Si -2.50 0.71 -0.71; H -0.83 -2.78 -0.06; Si 2.48 1.51 -0.70; Si -1.42 -1.33 2.54"}, "cell 3": {"from_its_crystal_eV": 0.64, "charge_correction_in_that_eV": 0.14, "film's_bonds_changed": {"broken": {"Si–Si": 4}, "made": {"Si–Si": 4}}, "neighbours_Å": "H 1.88, Si 2.45, Si 2.56, Si 2.62, Si 2.66", "cell's_moment_μB": 5.0, "guest's_Hirshfeld_moment_μB": 3.97, "atoms_within_3.6_Å_of_the_guest_xyz": "H -1.66 0.30 -0.82; Si 1.03 -1.59 -1.56; Si 0.07 2.19 1.33; Si -0.51 0.00 2.57; Si 2.54 -0.79 0.02; Si 0.56 3.02 -0.93; Si -2.90 0.39 -1.71; Si 1.11 0.00 -3.32"}}}, "+2": {"mean_from_its_crystal_eV": {"r²SCAN": 1.3, "r²SCAN+rVV10": 1.28, "PBEsol": 1.74}, "mean_from_the_free_atom_eV": {"r²SCAN": -2.18, "r²SCAN+rVV10": -2.47, "PBEsol": -3.0, "HSE06": -1.6, "DD-PBE0": -2.07}, "r²SCAN_lowest_sites": {"cell 1": {"from_its_crystal_eV": 1.1, "charge_correction_in_that_eV": 0.48, "film's_bonds_changed": "none", "neighbours_Å": "Si 2.47, Si 2.50, Si 2.51, Si 2.56, Si 2.62, Si 2.63, Si 2.69, Si 2.98", "cell's_moment_μB": 4.0, "guest's_Hirshfeld_moment_μB": 3.25, "atoms_within_3.6_Å_of_the_guest_xyz": "Si 1.59 -1.61 -1.00; Si 0.66 1.99 -1.37; Si 0.02 0.90 2.34; Si -1.08 -1.67 -1.61; Si -0.50 2.50 0.61; Si -2.29 -1.23 0.38; Si -0.47 -1.53 2.16; Si -0.63 0.29 -2.90"}, "cell 2": {"from_its_crystal_eV": 1.47, "charge_correction_in_that_eV": 0.52, "film's_bonds_changed": "none", "neighbours_Å": "H 1.82, H 1.99, H 2.08, Si 2.58, Si 2.60, Si 2.64, Si 2.77, Si 2.79", "cell's_moment_μB": 4.0, "guest's_Hirshfeld_moment_μB": 3.54, "lowest_empty_level": {"over_the_film's_valence_edge_eV": -0.01, "share_on_the_guest": 0.27}, "atoms_within_3.6_Å_of_the_guest_xyz": "H 0.89 0.30 1.56; H -0.93 -1.35 1.13; H 1.30 -1.57 0.42; Si 1.20 0.07 -2.28; Si -1.19 2.28 0.41; Si -1.23 -0.55 -2.27; Si 0.39 1.72 2.00; Si -2.62 0.63 -0.68; Si 2.30 1.46 -0.63; H -0.98 -2.86 -0.03; Si -1.57 -1.41 2.52; Si 2.16 -2.49 1.29"}, "cell 3": {"from_its_crystal_eV": 1.34, "charge_correction_in_that_eV": 0.5, "film's_bonds_changed": {"broken": {"Si–Si": 4}, "made": {"Si–Si": 4}}, "neighbours_Å": "H 1.92, Si 2.43, Si 2.59, Si 2.69, Si 2.71, Si 2.90", "cell's_moment_μB": 4.0, "guest's_Hirshfeld_moment_μB": 3.77, "atoms_within_3.6_Å_of_the_guest_xyz": "H -1.89 -0.23 -0.24; Si 0.92 -2.01 -1.00; Si -0.18 1.74 1.91; Si 0.34 2.64 -0.40; Si 2.39 -1.15 0.60; Si 0.82 -0.37 -2.76; Si -0.74 -0.41 3.03; Si -3.11 -0.03 -1.14; Si 0.23 1.97 -2.73"}}}}, "charges_with_no_value": {"+3": "In r²SCAN a hole lies in the film, or in a new bond between its anions, in most or all of the cells.", "+4": "In r²SCAN a hole lies in the film, or in a new bond between its anions, in most or all of the cells."}, "doubts": ["Some of these results are doubtful; see the notes after them."], "notes_on_the_results": {"doubts": ["No lower charge than the stablest was tried.", "At charge +1 in cell 3, the film ends 1.07 eV lower in r²SCAN once the guest is taken out again, and that gain isn't counted.", "At charge +1, the cells' sites rank quite differently in PBEsol than in r²SCAN, so the mean there is probably too high, and its levels unsure.", "At charge +2 in cell 3, the film ends 1.07 eV lower in r²SCAN once the guest is taken out again, and that gain isn't counted.", "At charge +2, the cells' sites rank quite differently in PBEsol than in r²SCAN, so the mean there is probably too high, and its levels unsure."]}, "run_times": ["the guest's starting places, by geometry alone, 3 runs: 10 to 14 s each on 4 vCPUs (AMD EPYC 9755).", "relaxations with a learned potential, and not DFT, 30 runs (121 atoms): 2 to 21 s each on one shared H100.", "relaxations at each charge, in r²SCAN at the searches' cutoff, in our DFT code, 3 runs (121 atoms): 368 to 438 s each on one H100.", "single points in r²SCAN, then r²SCAN+rVV10, then PBEsol, with the search for lower states, in our DFT code, 12 runs (120 to 121 atoms): 88 to 536 s each on 8 vCPUs (AMD EPYC, AMD EPYC 9755).", "single points in HSE06, then DD-PBE0, with the search for lower states, in our DFT code, 3 runs (120 atoms): 24 to 35 s each on one H200.", "relaxations of the film with the guest taken out, in r²SCAN at the searches' cutoff, in our DFT code, 3 runs (120 atoms): 1,443 to 2,005 s each on 4 vCPUs (AMD EPYC 9755).", "single points in HSE06, then DD-PBE0, with the search for lower states, in our DFT code, 6 runs (121 atoms): 26 to 30 s each on one H100.", "single points in HSE06, then DD-PBE0, with the search for lower states, in our DFT code, 3 runs (121 atoms): 1,152 to 1,206 s each on 16 vCPUs (AMD EPYC 9755).", "single points in r²SCAN, with the search for lower states, in our DFT code (120 atoms): 240 s on 8 vCPUs (AMD EPYC 9755).", "the free atom in r²SCAN, in our DFT code (1 atoms): 26 s on 8 vCPUs (AMD EPYC).", "the free atom in r²SCAN+rVV10, in our DFT code (1 atoms): 35 s on 8 vCPUs (AMD EPYC).", "the free atom in PBEsol, in our DFT code (1 atoms): 19 s on 8 vCPUs (AMD EPYC).", "the free atom in HSE06, in our DFT code (1 atoms): 29 s on 8 vCPUs (AMD EPYC).", "the free atom in DD-PBE0, in our DFT code (1 atoms): 33 s on 8 vCPUs (AMD EPYC 9755).", "the guest's own crystal, relaxed in r²SCAN, in our DFT code (2 atoms): 11 s on 8 vCPUs (AMD EPYC).", "the guest's own crystal, relaxed in r²SCAN+rVV10, in our DFT code (2 atoms): 11 s on 8 vCPUs (AMD EPYC).", "the guest's own crystal, relaxed in PBEsol, in our DFT code (2 atoms): 16 s on 8 vCPUs (AMD EPYC)."]}